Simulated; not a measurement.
{"formula": "Ca4PI5", "space_group": "C2/m", "property": "Bader charges", "method": {"name": "r²SCAN+rVV10, with Bader's analysis of the density", "program": "our DFT code", "known_error": "In our tests on over 100 crystals, our DFT code's and VASP's mean charges of an element differed by 0.01 e in the median, and by about 0.3 e at most, in perchlorates, where our DFT code's match a calculation with all the electrons."}, "notes": ["A Bader charge is not an oxidation state: in a salt it's usually smaller, and in an alloy it also counts how the atoms share the space.", "Our own script averages the atoms' charges, and gives any maximum of the density on a bond between two like atoms of a non-metal or metalloid to those atoms.", "The values leave out spin–orbit coupling.", "The remaining notes are on the crystal's structure and ground state.", "The gap of a halide in r²SCAN+rVV10 is typically 25 to 35% too narrow, by our tests."], "values": {"mean_charges_e": {"Ca": 1.49, "P": -2.06, "I": -0.78}, "mean_basin_volumes_Å3": {"Ca": 14.5, "P": 40.8, "I": 50.1}}, "structure": {"cell": {"a": 19.142, "b": 4.345, "c": 8.679, "beta": 103.62}, "sites": [["Ca", "4i", 0.1528, 0, 0.0838], ["Ca", "4i", 0.4982, 0, 0.7778], ["P", "2a", 0, 0, 0], ["I", "2c", 0, 0, 0.5], ["I", "4i", 0.3301, 0, 0.1692], ["I", "4i", 0.331, 0, 0.6575]], "relaxed_in": "r²SCAN+rVV10", "starting_structure": "a calculated one from the Alexandria database"}, "ground_state": {"method": "r²SCAN+rVV10", "program": "our DFT code", "energy_above_hull_meV_per_atom": 9, "magnetic_order": "none"}, "run_times": {"this_property": ["Our DFT code, r²SCAN+rVV10 single point with Bader charges (10 atoms, 135 k-points): 14 s on 16 vCPUs (Intel Xeon)."]}}